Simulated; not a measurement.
{"material": "Pm-3n Nb₃Ge(110) on Pm-3m CoGa(110)", "family": "joints between two conductors", "design": {"substrate": "CoGa", "film": "Nb3Ge", "fit": 1}, "method": "One abrupt interface between two stoichiometric slabs in vacuum, at 0 K, with the film strained to the substrate. Indices are on the axes of each space group's standard setting. Each crystal was relaxed beforehand in r²SCAN+rVV10 in VASP. The learned potential PET-MAD ranked its faces and endings, and with D3 chose the arrangement, and but for magnetic metals and some other magnets set the film's thinning and inner displacements and each slab's far face, which DFT holds as they are. r²SCAN+rVV10 in our DFT code (PAW, 480 eV, dipole correction) relaxed up to 6 Å on each side of the interface, and the same atoms of each slab alone, for up to three pairs of endings. The values are those of the pair with the highest work of separation less the cost of its two cuts, which is the potential's less what the bare slabs gain in DFT.", "check_against_measurements": {"summary": "The works were compared with published values for 30 pairs. The 6 pairs of solid elements, whose values rest on estimated surface energies, were 0.27 J/m² off (root mean square), but the 24 of a metal on a carbide, nitride or boride, mostly measured as liquid drops and then raised by 28% (the median by which the solid metals' calculated surface energies exceed their liquids' measured surface tensions), were 1.3 J/m² too high on average, and their differences hardly beat predicting none (1.15 against 1.26 J/m²). The work functions of 41 faces, nearly all of elements, were 0.31 eV off, and 0.11 eV too low on average. Works between other compounds, and the distance, are unchecked. About a fifth of the library was added after this comparison: most of its magnets, ordered alloys and semimetals, every crystal of over 24 atoms, and those with Pr, Nd or a noble gas.", "properties": {"work of separation": {"bar": "missed, with an error in a change of 1.18 J/m², against a bar of 0.45 and 1.44 for predicting no change", "least_change_taken_as_resolved": "1.45 J/m²"}, "contact potential": {"bar": "missed, with an error in a change of 0.41 eV, against a bar of 0.30 and 0.82 for predicting no change", "least_change_taken_as_resolved": "0.45 eV"}}}, "warnings": ["CoGa is taken to have no magnetic order, and so has no spin here, whether or not r²SCAN would give it a moment.", "Nothing tests how far the two crystals would react in time, or whether this interface could be grown. Other faces, endings or oxygen contents can give very different values."], "substrate": {"formula": "CoGa", "space_group": "Pm-3m", "lattice_lengths_A": [2.836, 2.836, 2.836], "face": "(110)", "cells_in_the_ending": 1, "outer_planes_before_relaxing": "CoGa, CoGa at 2.0 Å", "on_the_relaxed_bare_face": "each element's outermost atom lies at a depth of 0.0 Å for Ga and 0.3 Å for Co", "bare_work_function_eV": 4.99}, "film": {"formula": "Nb3Ge", "space_group": "Pm-3n", "lattice_lengths_A": [5.134, 5.134, 5.134], "face": "(110)", "cells_in_the_ending": 1, "outer_planes_before_relaxing": "Nb₂, Nb₂ at 0.9 Å, Nb₂ at 1.8 Å, Ge₂ at 2.7 Å", "on_the_relaxed_bare_face": "each element's outermost atom lies at a depth of 0.0 Å for Nb and 2.7 Å for Ge", "note": "The lattice lengths are the unstrained crystal's, and the bare levels the strained film's.", "bare_work_function_eV": 3.73}, "fit": "1 cell of Nb₃Ge(110) on 3 of CoGa(110), with [001] along [1-11], in 34.1 Å² and 68 atoms; the film is strained by −4.3% and −4.3% in the plane and +4.0% along its normal", "values": {"work_of_separation_J_per_m2": 4.06, "shortest_distance_across_A": 2.48, "contact_potential_eV": -1.26}, "standard_errors": {}, "definitions": {"work_of_separation_J_per_m2": "The energy to part the interface into two relaxed slabs, with the film still strained.", "shortest_distance_across_A": "The shortest distance between an atom of the substrate and one of the film.", "contact_potential_eV": "The film's work function less the substrate's, on the bare faces that join."}, "search": ["the learned potential PET-MAD, with D3's dispersion, relaxed 30 placings of 3 pairs of endings, and has a work of separation of 4.29 J/m² for this one", "CoGa ends, before relaxing and in one cell of its face, in CoGa, CoGa at 2.0 Å", "Nb₃Ge ends, before relaxing and in one cell of its face, in Nb₂, Nb₂ at 0.9 Å, Nb₂ at 1.8 Å, Ge₂ at 2.7 Å"], "other_endings": ["in the same DFT with Nb₃Ge ending in Ge, Nb₂ at 0.9 Å, Nb₂ at 1.8 Å, Nb₂ at 2.7 Å (the cut goes through a plane of Ge₂, and leaves it partly filled, with Ge), which ranks 0.77 J/m² behind: contact potential −0.53 eV and work of separation 3.41 J/m², with a bare work function of 4.46 eV for Nb₃Ge and Ge–Co nearest across (its joined cell's furthest atom, of Co, moved 1.84 Å; less sure, for a rearranged joined cell and the start of a reaction or of mixing)", "in the same DFT with Nb₃Ge ending in Ge₂, Nb₂ at 0.9 Å, Nb₂ at 1.8 Å, Nb₂ at 2.7 Å, which ranks 1.57 J/m² behind: contact potential −0.26 eV and work of separation 2.59 J/m², with a bare work function of 4.73 eV for Nb₃Ge and Ge–Co nearest across (its joined cell's furthest atom, of Ge, moved 0.34 Å)"], "bonding": "shortest distance across 2.48 Å (Nb–Co, the film's atom first); contacts within 1.17 times their covalent radii and 0.7 Å of both atoms' shortest: Nb–Co 17.6 per nm² at 2.48–2.92 Å, Nb–Ga 35.2 per nm² at 2.67–3.30 Å", "structure": {"cell_A": [[2.836, 4.01, 0.0], [-5.672, 4.01, 0.0], [0.0, 0.0, 40.32]], "symbols": "Co Ga Co Ga Co Ga Co Ga Co Ga Co Ga Co Ga Co Ga Co Ga Co Ga Co Ga Co Ga Co Ga Co Ga Co Ga Co Ga Co Ga Co Ga Ge Ge Nb Nb Nb Nb Nb Nb Ge Ge Nb Nb Nb Nb Nb Nb Ge Ge Nb Nb Nb Nb Nb Nb Ge Ge Nb Nb Nb Nb Nb Nb", "substrate_atoms": 36, "positions_from_the_learned_potential_A": [[-2.84, 6.02, 7.49], [-1.42, 4.01, 7.2], [-2.84, 4.01, 9.41], [-1.42, 6.01, 9.38], [-2.84, 6.02, 11.39], [-1.42, 4.01, 11.37], [-2.84, 4.01, 13.36], [-1.42, 6.02, 13.39], [-2.89, 6.0, 15.32], [-1.34, 3.99, 15.37], [-2.83, 4.0, 17.19], [-1.41, 6.01, 17.14], [-0.0, 2.01, 7.49], [-4.26, 4.01, 7.2], [-2.84, 8.02, 9.41], [-4.25, 6.01, 9.38], [0.0, 2.0, 11.39], [-4.25, 4.01, 11.37], [-2.85, 8.0, 13.37], [1.39, 2.0, 13.38], [0.0, 2.0, 15.36], [-4.33, 4.03, 15.37], [-0.04, 0.38, 17.51], [-3.8, 6.06, 18.05], [-0.0, 6.02, 7.49], [1.42, 4.01, 7.2], [-0.0, 4.01, 9.41], [-1.42, 2.0, 9.38], [0.0, 6.02, 11.39], [1.42, 4.01, 11.37], [0.02, 4.03, 13.37], [-1.39, 2.01, 13.37], [-2.78, 2.03, 15.31], [1.42, 4.01, 15.49], [0.05, 3.61, 17.52], [-1.86, 1.95, 18.05], [-3.55, 6.02, 33.12], [-2.1, 1.99, 33.11], [0.1, 0.44, 32.5], [-0.08, 3.57, 32.5], [-1.41, 6.01, 31.4], [-2.82, 4.01, 31.41], [-1.34, 1.45, 30.54], [1.36, 2.54, 30.54], [-0.71, 4.01, 29.54], [-4.94, 4.0, 29.54], [-2.81, 2.49, 28.62], [-2.84, 5.52, 28.62], [1.43, 4.01, 27.69], [0.01, 2.0, 27.69], [-4.25, 3.51, 26.77], [-1.4, 4.5, 26.77], [-3.53, 6.01, 25.8], [-2.12, 2.0, 25.8], [0.02, 0.49, 24.83], [0.0, 3.51, 24.84], [-1.41, 6.01, 23.92], [-2.83, 4.0, 23.92], [-1.42, 1.5, 22.99], [1.44, 2.49, 23.0], [-0.69, 4.0, 22.06], [-4.97, 4.01, 22.06], [-2.81, 2.49, 21.09], [-2.85, 5.52, 21.09], [1.43, 4.0, 20.04], [0.01, 2.0, 20.13], [-4.27, 3.53, 19.34], [-1.39, 4.48, 19.34]], "relaxed_positions_A": [[-2.84, 6.02, 7.49], [-1.42, 4.01, 7.2], [-2.84, 4.01, 9.41], [-1.42, 6.01, 9.38], [-2.84, 6.02, 11.39], [-1.42, 4.01, 11.37], [-2.84, 4.01, 13.38], [-1.42, 6.01, 13.4], [-2.88, 6.0, 15.33], [-1.35, 3.98, 15.39], [-2.83, 4.01, 17.24], [-1.42, 6.01, 17.18], [-0.0, 2.01, 7.49], [-4.26, 4.01, 7.2], [-2.84, 8.02, 9.41], [-4.25, 6.01, 9.38], [0.0, 2.0, 11.39], [-4.25, 4.01, 11.37], [-2.85, 8.0, 13.38], [1.39, 2.0, 13.39], [0.0, 2.0, 15.38], [-4.32, 4.03, 15.4], [-0.02, 0.32, 17.51], [-3.87, 6.05, 18.04], [-0.0, 6.02, 7.49], [1.42, 4.01, 7.2], [-0.0, 4.01, 9.41], [-1.42, 2.0, 9.38], [0.0, 6.02, 11.39], [1.42, 4.01, 11.37], [0.02, 4.03, 13.38], [-1.39, 2.01, 13.38], [-2.79, 2.02, 15.33], [1.42, 4.01, 15.5], [0.03, 3.68, 17.51], [-1.8, 1.96, 18.04], [-3.55, 6.03, 33.17], [-2.11, 1.99, 33.16], [0.1, 0.44, 32.55], [-0.09, 3.57, 32.55], [-1.42, 6.02, 31.45], [-2.83, 4.01, 31.46], [-1.35, 1.45, 30.59], [1.35, 2.55, 30.59], [-0.72, 4.01, 29.59], [-4.95, 4.0, 29.59], [-2.82, 2.49, 28.67], [-2.85, 5.52, 28.67], [1.42, 4.01, 27.74], [0.01, 2.0, 27.74], [-4.26, 3.51, 26.82], [-1.41, 4.5, 26.82], [-3.54, 6.01, 25.85], [-2.12, 2.0, 25.85], [0.01, 0.49, 24.88], [-0.01, 3.51, 24.89], [-1.41, 6.01, 23.96], [-2.83, 4.01, 23.99], [-1.42, 1.51, 23.08], [1.43, 2.49, 23.08], [-0.69, 4.01, 22.1], [-4.98, 4.0, 22.1], [-2.8, 2.51, 21.14], [-2.86, 5.5, 21.13], [1.42, 4.01, 20.06], [0.0, 2.0, 20.21], [-4.3, 3.51, 19.39], [-1.36, 4.5, 19.39]], "largest_force_eV_per_A": 0.056}, "run_times": ["structure search with the learned potential PET-MAD and D3 (68 atoms): 160 s on 16 vCPUs (AMD EPYC).", "r²SCAN+rVV10 relaxation of a slab in our DFT code, 7 runs (32 to 68 atoms): 26 to 186 s each on 16 vCPUs (AMD EPYC, Intel Xeon).", "r²SCAN+rVV10 single point of a slab in our DFT code, 7 runs (32 to 68 atoms): 45 to 237 s each on 16 vCPUs (AMD EPYC)."]}